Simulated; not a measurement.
{"formula": "MgCd3Te4", "space_group": "Amm2", "property": "point defect", "of": {"defect": "Mg on Cd's site", "site": ["Cd", "4e", 0.5, 0.2488, 0.249]}, "method": {"name": "HSE06 supercell at one k-point, with the atoms held where r²SCAN+rVV10 left them after a search in PBEsol, and corrected for its size", "program": "VASP 6.6.1, with our DFT code for the band gap and the permittivities, and pydefect 0.10.1 for the correction", "known_error": "This sort of defect wasn't checked systematically, but donors' levels deeper than 0.1 eV were 0.3 eV from measured ones on average, and anion vacancies' 0.5 eV."}, "notes": ["An electron that might trap itself beside it wasn't sought. Places off the site weren't searched at a charge of 0, and so small an ion may lie lower at one. Only the nearest neighbours are listed, so longer bonds may be left out.", "The remaining notes are on the crystal's structure and ground state.", "The gap in r²SCAN+rVV10 is typically 20 to 30% too narrow, by our tests.", "With spin–orbit coupling a gap in r²SCAN+rVV10 is usually too narrow, so it needn't be nearer the real one than the gap without."], "values": {"host_band_gap_eV": 1.92, "stable_charges": [0], "transition_levels": []}, "structure": {"cell": {"a": 4.596, "b": 9.184, "c": 12.992}, "sites": [["Mg", "2a", 0, 0, 0], ["Cd", "2a", 0, 0, 0.498], ["Cd", "4e", 0.5, 0.2488, 0.249], ["Te", "2b", 0.5, 0, 0.1212], ["Te", "2b", 0.5, 0, 0.6239], ["Te", "4d", 0, 0.247, 0.8752]], "relaxed_in": "r²SCAN+rVV10", "starting_structure": "a calculated one, made by putting other elements into a structure from the Materials Project or the Crystallography Open Database and relaxing it with the learned potential PET-OMat"}, "ground_state": {"method": "r²SCAN+rVV10", "program": "our DFT code", "energy_above_hull_meV_per_atom": 2, "magnetic_order": "none"}, "notes_on_the_results": {"notes": ["Charges from +2 to −2 were calculated, in a supercell of 48 atoms whose images lie 12.2 Å apart. There, at one mean-value k-point, away from Γ, VASP relaxed 15 defect structures with PBEsol, and then, with r²SCAN+rVV10, the best at each charge that the defect held. A relaxation stops, often at its first step in the second functional, once it is predicted to gain under 4 meV more in the first or 8 meV in the second, and that gain is counted. One that runs out of steps may have up to 50 meV left. The size correction (after Kumagai and Oba) uses a static permittivity of 9.5. Of two sites it is on the one that is lowest at a charge of 0, by 0.01 eV in PBEsol. Its other charges were started only there, and on another site its levels may differ.", "VASP then ran HSE06 on one of the defect's structures and on the perfect cell, with the atoms held. Those are the states that were stable in r²SCAN or might become so, and the hybrid hasn't tested any other charge. The valence-band top is the perfect cell's highest level, moved by r²SCAN's step from its k-point to the true top, and the gap of 1.9 eV is HSE06's by our DFT code. These values leave out spin–orbit coupling, which narrows the ground state's gap by 0.25 eV.", "The defect is neutral at every Fermi level, with no level found in the gap. No positive state was found to be stable in the gap. No negative state was found to be stable in the gap.", "Counting from the valence-band top, the study from r²SCAN+rVV10's energies, in the same gap, has no level in the gap.", "At a charge of 0, it has 4 Te at 2.80 Å, where Cd had 4 Te at 2.82 Å."]}, "run_times": {"this_property": ["Our DFT code, r²SCAN single point, 2 runs (8 atoms): 6 s (32 k-points) and 13 s (128 k-points) on 4 vCPUs (AMD EPYC).", "Our DFT code, r²SCAN single point with band energies, 3 runs (8 atoms): from 6 s (32 k-points, bands at 10 k-points) to 23 s (32 k-points, bands at 63 k-points) on 4 vCPUs, summing to 42 s.", "Our DFT code, HSE06 single point with band energies (8 atoms, 45 k-points, bands at 1 k-point): 48 s on 16 vCPUs (AMD EPYC).", "Our DFT code, r²SCAN DFPT Γ-point phonons, permittivity and Born charges with their ground state (8 atoms, 54 k-points, 250-point k-mesh for the density and further k-points of its own for the field's response): 3.9 min on 4 vCPUs (AMD EPYC 9R45).", "pydefect, finite-size charge corrections, 13 runs: 2 s each on 4 vCPUs, summing to 26 s.", "Its runs, timed or not, include those on the perfect crystal, and the semilocal search for the defect's structures."]}}